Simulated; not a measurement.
{"formula": "Ti2AlN", "space_group": "R3m", "property": "pair of antisites", "of": {"defect": "Al and Ti on each other's sites", "charge": 0}, "method": {"name": "r²SCAN supercell, relaxed in a fixed cell", "program": "dft", "known_error": "It wasn't checked against measurement; in our tests larger cells changed it by up to 0.52 eV, and may change it by more where the two atoms aren't neighbours or leave their sites."}, "notes": ["Two nearby atoms of unlike elements, from among Al and Ti, were exchanged in a supercell of 64 atoms that repeats every 9.7 Å, and all atoms were relaxed in the fixed cell.", "An element's sites are numbered in the order in which the structure lists them."], "caution": "The crystal's structure or ground state is in some doubt; see the notes after the results.", "values": {"energy_to_exchange_two_nearby_atoms_eV": 2.59}, "structure": {"cell": {"a": 2.968, "c": 20.575}, "sites": [["Ti", "3a", 0, 0, 0], ["Ti", "3a", 0, 0, 0.2196], ["Al", "3a", 0, 0, 0.4425], ["N", "3a", 0, 0, 0.6105]], "relaxed_in": "r²SCAN", "starting_structure": "a calculated one from the Alexandria database"}, "ground_state": {"method": "r²SCAN", "program": "dft", "energy_above_hull_meV_per_atom": 25, "magnetic_order": "none"}, "notes_on_the_results": {"notes": ["The cheapest pair is Al–Ti1 (2.82 Å), whose exchange takes 2.59 eV.", "The mean distance to the atoms that were nearest to each site goes from 2.90 to 2.90 Å with Ti on Al's site (5 Ti and 7 Al) and from 2.07 to 2.04 Å with Al on Ti1's site (3 N).", "A learned potential (PET-OMat) gave DFT its first guesses, and found no other low minimum by pushing the atoms around this pair, leaving aside any in which it goes back. Also relaxed: Al–Ti2 (2.85 Å), 0.03 eV higher.", "The remaining notes are on the crystal's structure and ground state.", "The crystal lies 25 meV per atom above another structure of this formula, one from the Materials Project in space group P6_3/mmc."]}, "run_times": {"this_property": ["The learned potential PET-OMat, relaxations of a supercell with an antisite pair (64 atoms, 2 defect positions): 30 s on 16 vCPUs (AMD EPYC).", "r²SCAN relaxation in a fixed cell, 3 runs (64 atoms, 3×3×3 k-mesh): from 41 s to 59 s (both of those: 4 steps) on 16 vCPUs (AMD EPYC), summing to 2.4 min.", "r²SCAN single point, 7 runs: from 18 s (4 atoms, 2,800 k-points) to 2.3 min (64 atoms, 3×3×3 k-mesh, spin-polarised) on 16 vCPUs (AMD EPYC), summing to 12 min.", "r²SCAN single point (4 atoms, 432 k-points): 6 s on 4 vCPUs (AMD EPYC).", "Together these used 4.1 vCPU-hours.", "Its runs, timed or not, include those on the perfect crystal."]}}